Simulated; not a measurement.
{"series": "Re on Zr's site in different crystals", "what_changes": "the host, in order of its band gap", "about": "These values are gathered from the members' own records, and the series may have further members that aren't given here. A pair of members is compared in the methods that have both. The methods disagree on it if two put it in opposite orders, each by more than any stated margin, and it's otherwise too close to tell if one is within that margin. Signs are counted likewise. A percentage is null where the mean size is within the margin. Agreement between methods doesn't show that they're right.", "quantities": [{"quantity": "the donor level, at which it stops being positive, in eV below the conduction-band bottom", "methods_and_checks": ["Each member is one guest atom in a supercell at one k-point, corrected for the cell's size, and usually by a larger cell in r²SCAN, which in narrow gaps has four. With VASP its structures were searched for in PBEsol and relaxed in r²SCAN, with rVV10 where that is named. The hybrids HSE06 and DD-RSH-CAM, in our DFT code, start mainly from those and from each other's, and r²SCAN's levels are set against HSE06's band edges, so the three aren't independent. Spin–orbit coupling is left out. Where an element has several sites, members may be on different ones. A value that isn't settled is left out, and the members' own records have further doubts. On 104 measured levels r²SCAN was 14% of the gap off on average, which passed our mark. It missed on 3d metals on a site and in Ge. On 105 measured levels HSE06 was 13% of the gap off on average, which passed our mark. It missed on 3d metals on a site, on interstitials and in Ge. On 98 measured levels DD-RSH-CAM was 16% of the gap off on average, which passed our mark. It missed on 3d metals on a site, on interstitials, in Ge, on single acceptors, on interstitial hydrogen and on 3d metals. The tests of the method as it's run here weren't blind: the calculation, and our rules for which values count, were refined after results on those cases had been seen, though nothing was fitted to them. In earlier blind tests against measurement, all three passed our mark on hydrogen and missed it on single donors, and r²SCAN passed it on 3d metals and missed it on single acceptors. A level in the gap is never negative, so the tally of signs says nothing here."], "members": [{"member": "Pb2ZrTiO6 (R3m)", "note": "It is (+2/0) in DD-RSH-CAM.", "r²SCAN": 1.71, "HSE06": 1.74, "DD-RSH-CAM": 2.18}, {"member": "ZrO2 (P2_1/c)", "note": "It was also given starting structures that our other runs suggested, which other members may have lacked.", "r²SCAN": 2.16, "HSE06": 2.32, "DD-RSH-CAM": 3.01}, {"member": "HfZrO4 (Cmmm)", "r²SCAN": 2.82, "HSE06": 2.86, "DD-RSH-CAM": 3.61}, {"member": "HfZrO4 (P-1)", "r²SCAN": 2.38, "HSE06": 2.47, "DD-RSH-CAM": 3.17}, {"member": "ZrO2 (Pca2_1)", "r²SCAN": 2.39, "HSE06": 2.57, "DD-RSH-CAM": 3.23}, {"member": "HfZrO4 (P2_1)", "r²SCAN": 2.63, "HSE06": 2.7, "DD-RSH-CAM": 3.35}, {"member": "ZrO2 (P4_2/nmc)", "r²SCAN": 1.82, "HSE06": 1.85, "DD-RSH-CAM": 2.22}, {"member": "ZrSiO4 (I4_1/amd)", "r²SCAN": 3.29, "HSE06": 3.4, "DD-RSH-CAM": 4.38}], "agreement": {"margin": 0.05, "all methods": {"on_each_member's_sign": {"agree": 8, "disagree": 0}, "on_each_pair's_order": {"agree": 26, "disagree": 0, "too_close_to_tell": 2}}, "HSE06 against r²SCAN": {"on_each_member's_sign": {"agree": 8, "disagree": 0}, "on_each_pair's_order": {"agree": 27, "disagree": 0, "too_close_to_tell": 1}, "mean_difference": 0.0887, "mean_absolute_difference_as_percent_of_the_mean_size": 3.7, "mean_absolute_difference_in_changes_between_members_as_percent_of_their_mean_size": 11.0}, "DD-RSH-CAM against r²SCAN": {"on_each_member's_sign": {"agree": 8, "disagree": 0}, "on_each_pair's_order": {"agree": 26, "disagree": 0, "too_close_to_tell": 2}, "mean_difference": 0.744, "mean_absolute_difference_as_percent_of_the_mean_size": 31.0, "mean_absolute_difference_in_changes_between_members_as_percent_of_their_mean_size": 40.6}}}, {"quantity": "the acceptor level, at which it turns negative, in eV above the valence-band top", "methods_and_checks": ["Each member is one guest atom in a supercell at one k-point, corrected for the cell's size, and usually by a larger cell in r²SCAN, which in narrow gaps has four. With VASP its structures were searched for in PBEsol and relaxed in r²SCAN, with rVV10 where that is named. The hybrids HSE06 and DD-RSH-CAM, in our DFT code, start mainly from those and from each other's, and r²SCAN's levels are set against HSE06's band edges, so the three aren't independent. Spin–orbit coupling is left out. Where an element has several sites, members may be on different ones. A value that isn't settled is left out, and the members' own records have further doubts. On 104 measured levels r²SCAN was 14% of the gap off on average, which passed our mark. It missed on 3d metals on a site and in Ge. On 105 measured levels HSE06 was 13% of the gap off on average, which passed our mark. It missed on 3d metals on a site, on interstitials and in Ge. On 98 measured levels DD-RSH-CAM was 16% of the gap off on average, which passed our mark. It missed on 3d metals on a site, on interstitials, in Ge, on single acceptors, on interstitial hydrogen and on 3d metals. The tests of the method as it's run here weren't blind: the calculation, and our rules for which values count, were refined after results on those cases had been seen, though nothing was fitted to them. In earlier blind tests against measurement, all three passed our mark on hydrogen and missed it on single donors, and r²SCAN passed it on 3d metals and missed it on single acceptors. A level in the gap is never negative, so the tally of signs says nothing here."], "members": [{"member": "Pb2ZrTiO6 (R3m)", "r²SCAN": 3.23, "HSE06": 3.31, "DD-RSH-CAM": 3.35}, {"member": "ZrO2 (P2_1/c)", "note": "It was also given starting structures that our other runs suggested, which other members may have lacked.", "r²SCAN": 4.49, "HSE06": 4.64, "DD-RSH-CAM": 5.34}, {"member": "HfZrO4 (Cmmm)", "r²SCAN": 4.19, "HSE06": 4.38, "DD-RSH-CAM": 5.16}, {"member": "HfZrO4 (P-1)", "r²SCAN": 4.53, "HSE06": 4.75, "DD-RSH-CAM": 5.52}, {"member": "ZrO2 (Pca2_1)", "r²SCAN": 4.17, "HSE06": 4.35, "DD-RSH-CAM": 5.06}, {"member": "HfZrO4 (P2_1)", "r²SCAN": 4.22, "HSE06": 4.42, "DD-RSH-CAM": 5.14}, {"member": "ZrO2 (P4_2/nmc)", "r²SCAN": 4.4, "HSE06": 4.45, "DD-RSH-CAM": 4.94}, {"member": "ZrSiO4 (I4_1/amd)", "r²SCAN": 4.9, "HSE06": 4.89, "DD-RSH-CAM": 5.82}], "agreement": {"margin": 0.05, "all methods": {"on_each_member's_sign": {"agree": 8, "disagree": 0}, "on_each_pair's_order": {"agree": 21, "disagree": 3, "too_close_to_tell": 4}}, "HSE06 against r²SCAN": {"on_each_member's_sign": {"agree": 8, "disagree": 0}, "on_each_pair's_order": {"agree": 23, "disagree": 0, "too_close_to_tell": 5}, "mean_difference": 0.132, "mean_absolute_difference_as_percent_of_the_mean_size": 3.2, "mean_absolute_difference_in_changes_between_members_as_percent_of_their_mean_size": 18.7}, "DD-RSH-CAM against r²SCAN": {"on_each_member's_sign": {"agree": 8, "disagree": 0}, "on_each_pair's_order": {"agree": 21, "disagree": 3, "too_close_to_tell": 4}, "mean_difference": 0.775, "mean_absolute_difference_as_percent_of_the_mean_size": 18.2, "mean_absolute_difference_in_changes_between_members_as_percent_of_their_mean_size": 58.2}}}, {"quantity": "formation energy from the elements at 0 K, with the Fermi level in mid-gap, in eV", "methods_and_checks": ["The guest comes from its element at 0 K, and any atom that it replaces returns to its own, so no compound limits their chemical potentials. The Fermi level is in the middle of HSE06's gap, and each method has its own lowest charge there. The elements have r²SCAN's structures and magnetic orders in each method, but for weak moments and moves worth under 0.05 eV, and any change that r²SCAN found in a larger supercell is added in each. Unless it's noted otherwise, the r²SCAN and rev-vdW-DF2 values are VASP's, shifted by our DFT code's difference from it on single points in r²SCAN. The HSE06 value comes from the same code and supercells as its levels, with no dispersion forces. The rev-vdW-DF2 value comes from single points in VASP on r²SCAN's structures and spins, at each charge within 0.5 eV of the lowest in r²SCAN. HSE06's and rev-vdW-DF2's formation energies haven't been checked against measurements."], "members": [{"member": "Pb2ZrTiO6 (R3m)", "note": "The charge in mid-gap is +2 in r²SCAN, +2 in HSE06, +3 in rev-vdW-DF2. HSE06's value rests on elemental Re and Zr, and a hybrid is poorly suited to a metal with partly filled d bands. The shift of VASP's values is 0.54 eV downwards.", "r²SCAN": 6.08, "HSE06": 6.26, "rev-vdW-DF2": 5.87}, {"member": "ZrO2 (P2_1/c)", "note": "HSE06's value rests on elemental Re and Zr, and a hybrid is poorly suited to a metal with partly filled d bands. The shift of VASP's values is 0.34 eV downwards. It was also given starting structures that our other runs suggested, which other members may have lacked.", "r²SCAN": 7.27, "HSE06": 7.31, "rev-vdW-DF2": 7.25}, {"member": "HfZrO4 (Cmmm)", "note": "The charge in mid-gap is 0 in r²SCAN, 0 in HSE06, +1 in rev-vdW-DF2. HSE06's value rests on elemental Re and Zr, and a hybrid is poorly suited to a metal with partly filled d bands. The shift of VASP's values is 0.28 eV downwards.", "r²SCAN": 6.98, "HSE06": 6.84, "rev-vdW-DF2": 7.05}, {"member": "HfZrO4 (P-1)", "note": "HSE06's value rests on elemental Re and Zr, and a hybrid is poorly suited to a metal with partly filled d bands. The shift of VASP's values is 0.39 eV downwards.", "r²SCAN": 7.4, "HSE06": 7.4, "rev-vdW-DF2": 7.33}, {"member": "ZrO2 (Pca2_1)", "note": "HSE06's value rests on elemental Re and Zr, and a hybrid is poorly suited to a metal with partly filled d bands. The shift of VASP's values is 0.35 eV downwards.", "r²SCAN": 7.38, "HSE06": 7.42, "rev-vdW-DF2": 7.35}, {"member": "HfZrO4 (P2_1)", "note": "HSE06's value rests on elemental Re and Zr, and a hybrid is poorly suited to a metal with partly filled d bands. The shift of VASP's values is 0.40 eV downwards.", "r²SCAN": 7.52, "HSE06": 7.51, "rev-vdW-DF2": 7.45}, {"member": "ZrO2 (P4_2/nmc)", "note": "HSE06's value rests on elemental Re and Zr, and a hybrid is poorly suited to a metal with partly filled d bands. The shift of VASP's values is 0.37 eV downwards.", "r²SCAN": 7.31, "HSE06": 7.39, "rev-vdW-DF2": 7.3}, {"member": "ZrSiO4 (I4_1/amd)", "note": "The charge in mid-gap is 0 in r²SCAN, 0 in HSE06, +1 in rev-vdW-DF2. HSE06's value rests on elemental Re and Zr, and a hybrid is poorly suited to a metal with partly filled d bands. The shift of VASP's values is 0.26 eV downwards.", "r²SCAN": 9.49, "HSE06": 9.31, "rev-vdW-DF2": 9.35}], "agreement": {"margin": 0.1, "all methods": {"on_each_member's_sign": {"agree": 8, "disagree": 0}, "on_each_pair's_order": {"agree": 21, "disagree": 0, "too_close_to_tell": 7}}, "HSE06 against r²SCAN": {"on_each_member's_sign": {"agree": 8, "disagree": 0}, "on_each_pair's_order": {"agree": 22, "disagree": 0, "too_close_to_tell": 6}, "mean_difference": 0.00125, "mean_absolute_difference_as_percent_of_the_mean_size": 1.1, "mean_absolute_difference_in_changes_between_members_as_percent_of_their_mean_size": 14.1}, "rev-vdW-DF2 against r²SCAN": {"on_each_member's_sign": {"agree": 8, "disagree": 0}, "on_each_pair's_order": {"agree": 21, "disagree": 0, "too_close_to_tell": 7}, "mean_difference": -0.06, "mean_absolute_difference_as_percent_of_the_mean_size": 1.0, "mean_absolute_difference_in_changes_between_members_as_percent_of_their_mean_size": 10.4}}}]}